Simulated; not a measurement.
{"material": "amorphous Ga₀.₈Ti₀.₂O₁.₁₆N₀.₂₉ on SiGe₃", "family": "amorphous insulators on silicon, germanium and other cubic channels", "design": {"channel": "SiGe3", "host": "Ga", "guest": "Ti", "share": 0.2, "nitrogen": 0.2}, "what": "one periodic stack of amorphous Ga₀.₈Ti₀.₂O₁.₁₆N₀.₂₉ and SiGe₃(001), with two interfaces", "formula": "Ga48Ti12Ge64N20O82Si24", "method": "A stack is periodic, with two abrupt interfaces on SiGe₃(001), and has no native oxide, interlayer, hydrogen or fixed charge. The insulator has just enough extra anions to take the electrons of the faces' cut bonds. The channel is an unstrained, ordered cell of eight atoms, and not a random alloy. The insulator was melted and quenched between the faces by the learned potential PET-MAD, with every mass set to 25 u, under restraints that keep the channel whole, its back bonds free of anions, the anions apart and the film unpolarised. Then r²SCAN relaxed it for up to about eight steps at one k-point, with the channel's inner planes held, and lined up the two sides by the potentials at their atoms. The insulator's edges are medians over 6 cells of the glass alone, which PET-MAD quenched and r²SCAN relaxed. They are from PBE0 with 1/ε∞ of exact exchange, in one snapshot of PET-MAD's zero-point and 300 K vibrations. The channel's edges are HSE06's at r²SCAN's lattice, with the valence edge raised as spin–orbit coupling raises r²SCAN's. The code is our DFT code, but for the channel's lattice and spin–orbit shift and the glass's ε∞, which are VASP's.", "check_against_measurements": {"summary": "This method failed its check, against internal photoemission from one group on 12 channels and photoemission from seven groups on silicon. Between channels, a change in the insulator's conduction edge over the channel's valence edge was 0.68 eV off (root mean square), where 0.5 was allowed and predicting no change gives 0.70. A change of insulator was 0.69 eV off for electrons, against 0.64, and 0.87 for holes, against 0.92. Without silica, both were about twice as far off as predicting no change. Against internal photoemission, the conduction edges of insulators other than silica lay 0.5 eV too low on silicon, on average, and 0.5 eV too high on germanium. Barriers for holes were 0.7 eV too high on average, and Al₂O₃'s and HfO₂'s on silicon 0.9 to 2.3 eV too high. Nine of the alloy channels weren't compared, SiGe among them. The channel's gap, which the barrier for electrons subtracts, is unchecked, as are the density, the permittivity and the bonds.", "properties": {}}, "caveats": ["The potential feels no long-range field, and it sets where the ions near the interface end up, and so the interface's dipole. Melting eight pairs again in r²SCAN moved their mean barriers by up to 0.7 eV, and the standard errors leave that out.", "A stack has a gap if r²SCAN gives it over 0.3 eV at its one k-point. The others are averaged in, and the mean is unsound if they are the majority.", "By our own rule, a cell is partly crystallised if its cations' strongest Bragg peak is over half a perfect crystal's. Glassy ones have 0.15 to 0.4 of it, and some lie between.", "The hybrid's gaps of these glasses can miss those of real films by about 2 eV either way. Silica's is 9.9 eV against a measured 8.9 (Afanas'ev and Stesmans, 2000)."], "this_stack": {"electron_barrier_ev": 0.528, "hole_barrier_ev": 2.943, "r2scan_gap_at_one_k_point_ev": 0.553}, "mean_of_all_stacks": {"electron_barrier_ev": 0.581, "hole_barrier_ev": 2.89, "percent_with_a_gap": 90.0}, "partly_crystallised": false, "strongest_bragg_peak_of_the_cations": 0.308, "mean_atom_of_the_channel_faces": {"bonds_to_insulator_anions": 2.0, "bonds_to_insulator_cations": 0.062, "bonds_along_the_face": 0.0, "share_with_under_four_bonds": 0.062}, "largest_force_left_ev_angstrom": 0.115, "quench_ps": 14.7, "structure_from_learned_potential": {"lattice_angstrom": [[11.229, 0.0, 0.0], [0.0, 11.229, 0.0], [0.0, 0.0, 31.867]], "sites_fractional": [["Ge", 0.9806, 0.9742, 0.441], ["Ge", 0.2887, 0.2751, 0.4451], ["Ge", 0.9844, 0.4772, 0.4381], ["Ge", 0.2896, 0.7853, 0.445], ["Ge", 0.5279, 0.0247, 0.4342], ["Ge", 0.7409, 0.2603, 0.441], ["Ge", 0.4926, 0.4965, 0.4307], ["Ge", 0.7032, 0.7261, 0.4434], ["Ge", 0.3733, 0.1295, 0.3956], ["Ge", 0.3649, 0.6328, 0.3944], ["Ge", 0.8742, 0.1269, 0.4003], ["Ge", 0.8672, 0.6251, 0.4], ["Si", 0.134, 0.3709, 0.3984], ["Si", 0.1359, 0.8786, 0.4003], ["Si", 0.6333, 0.3827, 0.3915], ["Si", 0.6261, 0.8746, 0.3939], ["Si", 0.2481, 0.0021, 0.354], ["Si", 0.2453, 0.499, 0.3532], ["Si", 0.753, 0.9988, 0.3537], ["Si", 0.7537, 0.5065, 0.3514], ["Ge", 0.0061, 0.2488, 0.3549], ["Ge", 0.0022, 0.7526, 0.3565], ["Ge", 0.5035, 0.2528, 0.3522], ["Ge", 0.4999, 0.7515, 0.3518], ["Ge", 0.1264, 0.1236, 0.3083], ["Ge", 0.3736, 0.3764, 0.3083], ["Ge", 0.1264, 0.6236, 0.3083], ["Ge", 0.3736, 0.8764, 0.3083], ["Ge", 0.6264, 0.1236, 0.3083], ["Ge", 0.8736, 0.3764, 0.3083], ["Ge", 0.6264, 0.6236, 0.3083], ["Ge", 0.8736, 0.8764, 0.3083], ["Ge", 0.0014, 0.9986, 0.2633], ["Ge", 0.2486, 0.2514, 0.2633], ["Ge", 0.0014, 0.4986, 0.2633], ["Ge", 0.2486, 0.7514, 0.2633], ["Ge", 0.5014, 0.9986, 0.2633], ["Ge", 0.7486, 0.2514, 0.2633], ["Ge", 0.5014, 0.4986, 0.2633], ["Ge", 0.7486, 0.7514, 0.2633], ["Ge", 0.3736, 0.1236, 0.2193], ["Ge", 0.3736, 0.6236, 0.2193], ["Ge", 0.8736, 0.1236, 0.2193], ["Ge", 0.8736, 0.6236, 0.2193], ["Si", 0.1264, 0.3764, 0.2192], ["Si", 0.1264, 0.8764, 0.2192], ["Si", 0.6264, 0.3764, 0.2192], ["Si", 0.6264, 0.8764, 0.2192], ["Si", 0.2486, 0.9986, 0.1762], ["Si", 0.2486, 0.4986, 0.1762], ["Si", 0.7486, 0.9986, 0.1762], ["Si", 0.7486, 0.4986, 0.1762], ["Ge", 0.0014, 0.2514, 0.1762], ["Ge", 0.0014, 0.7514, 0.1762], ["Ge", 0.5014, 0.2514, 0.1762], ["Ge", 0.5014, 0.7514, 0.1762], ["Ge", 0.1264, 0.1236, 0.1321], ["Ge", 0.3736, 0.3764, 0.1321], ["Ge", 0.1264, 0.6236, 0.1321], ["Ge", 0.3736, 0.8764, 0.1321], ["Ge", 0.6264, 0.1236, 0.1321], ["Ge", 0.8736, 0.3764, 0.1321], ["Ge", 0.6264, 0.6236, 0.1321], ["Ge", 0.8736, 0.8764, 0.1321], ["Ge", 0.0039, 0.9995, 0.086], ["Ge", 0.2528, 0.2468, 0.0864], ["Ge", 0.0084, 0.4912, 0.0839], ["Ge", 0.2516, 0.7512, 0.0862], ["Ge", 0.5036, 0.9939, 0.0842], ["Ge", 0.7587, 0.2449, 0.0861], ["Ge", 0.5028, 0.497, 0.0894], ["Ge", 0.7529, 0.7468, 0.0854], ["Ge", 0.3738, 0.1193, 0.0414], ["Ge", 0.377, 0.6172, 0.0442], ["Ge", 0.8846, 0.1231, 0.0375], ["Ge", 0.8802, 0.6177, 0.0412], ["Si", 0.1359, 0.3632, 0.038], ["Si", 0.1374, 0.8835, 0.0429], ["Si", 0.6338, 0.3775, 0.0488], ["Si", 0.632, 0.8699, 0.0386], ["Si", 0.2536, 0.9988, 0.994], ["Si", 0.2836, 0.4737, 1.0], ["Si", 0.7756, 0.9787, 0.9969], ["Si", 0.7451, 0.4927, 0.0021], ["Ge", 0.0503, 0.203, 0.99], ["Ge", 0.9911, 0.7751, 0.0029], ["Ge", 0.4992, 0.268, 0.0052], ["Ge", 0.5349, 0.701, 0.9982], ["Ga", 0.2117, 0.7584, 0.6875], ["Ga", 0.4913, 0.4301, 0.7683], ["Ga", 0.4395, 0.0184, 0.7677], ["Ga", 0.8296, 0.3856, 0.5205], ["Ga", 0.5716, 0.448, 0.8633], ["O", 0.3329, 0.3277, 0.5543], ["O", 0.9643, 0.4284, 0.6576], ["O", 0.8717, 0.8751, 0.9873], ["N", 0.5336, 0.2293, 0.952], ["Ga", 0.426, 0.9816, 0.6816], ["O", 0.7761, 0.5493, 0.5205], ["O", 0.5723, 0.1781, 0.8708], ["O", 0.7155, 0.2659, 0.664], ["Ti", 0.3509, 0.2508, 0.6918], ["Ga", 0.945, 0.6684, 0.9168], ["O", 0.0847, 0.5322, 0.7989], ["O", 0.4882, 0.1998, 0.5228], ["O", 0.6167, 0.9297, 0.5586], ["Ga", 0.8412, 0.3942, 0.9136], ["Ga", 0.4534, 0.0464, 0.8599], ["O", 0.3364, 0.1393, 0.8897], ["O", 0.1845, 0.1863, 0.6826], ["Ga", 0.9359, 0.6764, 0.6696], ["O", 0.5573, 0.4315, 0.6184], ["N", 0.7814, 0.7439, 0.9014], ["Ga", 0.6547, 0.6939, 0.6366], ["O", 0.8271, 0.0329, 0.6491], ["Ga", 0.3045, 0.6957, 0.5386], ["O", 0.7602, 0.9861, 0.7421], ["Ga", 0.9663, 0.3636, 0.5991], ["N", 0.9192, 0.6077, 0.7238], ["Ti", 0.7721, 0.9558, 0.8], ["Ga", 0.404, 0.2767, 0.917], ["O", 0.4128, 0.8738, 0.4622], ["Ti", 0.3135, 0.7794, 0.837], ["O", 0.5372, 0.5955, 0.761], ["O", 0.5343, 0.635, 0.6716], ["O", 0.6979, 0.7776, 0.4971], ["O", 0.8074, 0.6252, 0.6385], ["O", 0.6443, 0.1581, 0.5878], ["Ga", 0.3055, 0.4714, 0.8486], ["Ga", 0.5999, 0.0044, 0.6123], ["Ga", 0.4533, 0.3597, 0.5159], ["Ga", 0.6496, 0.6398, 0.9128], ["O", 0.1545, 0.4164, 0.8639], ["O", 0.556, 0.0497, 0.8069], ["Ga", 0.2779, 0.4291, 0.5922], ["O", 0.9075, 0.8914, 0.4787], ["Ga", 0.943, 0.9343, 0.6231], ["O", 0.0614, 0.5577, 0.4763], ["O", 0.4341, 0.7667, 0.7991], ["Ga", 0.8242, 0.2103, 0.7562], ["O", 0.2466, 0.1861, 0.4886], ["Ti", 0.5826, 0.2037, 0.6973], ["O", 0.0968, 0.0209, 0.767], ["Ga", 0.088, 0.1516, 0.7295], ["N", 0.1072, 0.652, 0.6551], ["Ti", 0.6204, 0.6184, 0.5248], ["O", 0.0246, 0.2623, 0.938], ["Ga", 0.6425, 0.1364, 0.5268], ["N", 0.4907, 0.7027, 0.94], ["Ti", 0.4853, 0.8972, 0.5216], ["Ga", 0.0748, 0.5216, 0.5305], ["O", 0.1386, 0.3566, 0.6155], ["O", 0.4336, 0.9759, 0.6231], ["O", 0.4636, 0.7316, 0.5337], ["O", 0.8277, 0.9833, 0.8648], ["Ga", 0.058, 0.8625, 0.7797], ["O", 0.3626, 0.8911, 0.8754], ["N", 0.1234, 0.4512, 0.7229], ["O", 0.3347, 0.6743, 0.7128], ["O", 0.6061, 0.045, 0.6745], ["N", 0.7523, 0.6223, 0.8032], ["O", 0.3285, 0.0452, 0.811], ["O", 0.7129, 0.2747, 0.4978], ["Ga", 0.6654, 0.3179, 0.6077], ["Ga", 0.8125, 0.7032, 0.755], ["O", 0.2253, 0.7374, 0.4916], ["Ga", 0.1743, 0.1553, 0.913], ["Ti", 0.8616, 0.186, 0.6605], ["O", 0.5373, 0.4883, 0.5313], ["O", 0.2747, 0.8956, 0.6655], ["Ga", 0.6595, 0.1682, 0.9219], ["N", 0.8022, 0.391, 0.5828], ["Ga", 0.1736, 0.0985, 0.8134], ["O", 0.4018, 0.3937, 0.9919], ["O", 0.2252, 0.801, 0.5821], ["O", 0.3136, 0.4617, 0.649], ["N", 0.1502, 0.0813, 0.9673], ["O", 0.2985, 0.6351, 0.869], ["N", 0.6126, 0.3765, 0.8106], ["Ga", 0.5886, 0.6926, 0.811], ["O", 0.8024, 0.395, 0.9721], ["N", 0.414, 0.1165, 0.7204], ["Ti", 0.7427, 0.911, 0.6906], ["N", 0.4783, 0.364, 0.7131], ["O", 0.1744, 0.8307, 0.8181], ["O", 1.0, 0.378, 0.5402], ["O", 0.6572, 0.5961, 0.9793], ["O", 0.1198, 0.7635, 0.7371], ["Ga", 0.9338, 0.4368, 0.7144], ["O", 0.2432, 0.2994, 0.9343], ["N", 0.2185, 0.5651, 0.5621], ["N", 0.3972, 0.3929, 0.4617], ["O", 0.3617, 0.9774, 0.5455], ["Ga", 0.1218, 0.6704, 0.597], ["N", 0.8951, 0.8318, 0.7904], ["O", 0.6549, 0.8572, 0.6414], ["O", 0.8357, 0.3794, 0.7554], ["O", 0.3475, 0.9185, 0.9679], ["O", 0.9701, 0.2013, 0.617], ["Ga", 0.3294, 0.1571, 0.5385], ["O", 0.4684, 0.8845, 0.7282], ["Ti", 0.7978, 0.9066, 0.5274], ["O", 0.8864, 0.8757, 0.5737], ["O", 0.5662, 0.9506, 0.9012], ["O", 0.0968, 0.9921, 0.623], ["Ga", 0.0742, 0.6084, 0.7477], ["O", 0.6552, 0.2053, 0.7467], ["O", 0.2477, 0.1182, 0.5892], ["Ga", 0.14, 0.4727, 0.6638], ["Ga", 0.1311, 0.1678, 0.6262], ["Ga", 0.7713, 0.4538, 0.8041], ["Ga", 0.1201, 0.4094, 0.9246], ["Ti", 0.2696, 0.9502, 0.6046], ["Ga", 0.8137, 0.5674, 0.582], ["Ga", 0.8362, 0.7326, 0.8399], ["O", 0.6736, 0.8399, 0.8202], ["Ti", 0.1782, 0.4026, 0.7775], ["O", 0.7354, 0.0261, 0.9496], ["N", 0.4224, 0.4304, 0.8904], ["Ga", 0.7299, 0.9083, 0.9033], ["O", 0.5705, 0.0092, 0.4882], ["N", 0.9774, 0.499, 0.916], ["O", 0.8821, 0.4065, 0.8437], ["O", 0.9808, 0.6102, 0.572], ["O", 0.1508, 0.2357, 0.7771], ["O", 0.0766, 0.1262, 0.8617], ["Ga", 0.4424, 0.8631, 0.9254], ["O", 0.904, 0.8399, 0.6707], ["N", 0.3334, 0.4343, 0.792], ["O", 0.6642, 0.6584, 0.5797], ["O", 0.623, 0.1532, 0.428], ["O", 0.0442, 0.741, 0.953], ["Ti", 0.4815, 0.712, 0.7246], ["O", 0.5915, 0.609, 0.4594], ["O", 0.8056, 0.2301, 0.9014], ["O", 0.2474, 0.5332, 0.954], ["O", 0.5543, 0.6203, 0.8616], ["Ga", 0.6388, 0.2013, 0.8162], ["Ga", 0.4799, 0.4715, 0.6654], ["Ga", 0.0107, 0.5089, 0.8531], ["N", 0.9354, 0.1932, 0.7125], ["N", 0.8061, 0.1446, 0.8095], ["Ga", 0.3793, 0.5817, 0.9187], ["O", 0.7906, 0.06, 0.5231], ["O", 0.6954, 0.4781, 0.901], ["O", 0.8798, 0.3768, 0.462], ["Ga", 0.894, 0.1397, 0.8613], ["O", 0.4435, 0.2233, 0.6504], ["O", 0.9827, 0.6755, 0.8589], ["O", 0.7031, 0.7674, 0.7166]]}, "structure_after_r2scan": {"lattice_angstrom": [[11.229, 0.0, 0.0], [0.0, 11.229, 0.0], [0.0, 0.0, 31.867]], "sites_fractional": [["Ge", 0.9706, 0.9695, 0.4393], ["Ge", 0.2802, 0.2765, 0.4439], ["Ge", 0.9763, 0.4765, 0.4378], ["Ge", 0.2831, 0.7828, 0.4441], ["Ge", 0.5246, 0.0242, 0.4339], ["Ge", 0.7361, 0.2608, 0.4408], ["Ge", 0.4873, 0.4947, 0.43], ["Ge", 0.6965, 0.7246, 0.4429], ["Ge", 0.3701, 0.1303, 0.3965], ["Ge", 0.3623, 0.6322, 0.3943], ["Ge", 0.8693, 0.1278, 0.4], ["Ge", 0.8609, 0.624, 0.4004], ["Si", 0.1276, 0.3729, 0.3987], ["Si", 0.1336, 0.8794, 0.4001], ["Si", 0.6298, 0.3826, 0.3919], ["Si", 0.6228, 0.8746, 0.3943], ["Si", 0.2474, 0.003, 0.3535], ["Si", 0.243, 0.4981, 0.3529], ["Si", 0.7512, 0.9975, 0.3532], ["Si", 0.7506, 0.5045, 0.3511], ["Ge", 0.0042, 0.2477, 0.3544], ["Ge", 0.999, 0.7515, 0.3565], ["Ge", 0.5019, 0.2515, 0.3522], ["Ge", 0.4985, 0.7505, 0.3514], ["Ge", 0.1264, 0.1236, 0.3083], ["Ge", 0.3736, 0.3764, 0.3083], ["Ge", 0.1264, 0.6236, 0.3083], ["Ge", 0.3736, 0.8764, 0.3083], ["Ge", 0.6264, 0.1236, 0.3083], ["Ge", 0.8736, 0.3764, 0.3083], ["Ge", 0.6264, 0.6236, 0.3083], ["Ge", 0.8736, 0.8764, 0.3083], ["Ge", 0.0014, 0.9986, 0.2633], ["Ge", 0.2486, 0.2514, 0.2633], ["Ge", 0.0014, 0.4986, 0.2633], ["Ge", 0.2486, 0.7514, 0.2633], ["Ge", 0.5014, 0.9986, 0.2633], ["Ge", 0.7486, 0.2514, 0.2633], ["Ge", 0.5014, 0.4986, 0.2633], ["Ge", 0.7486, 0.7514, 0.2633], ["Ge", 0.3736, 0.1236, 0.2193], ["Ge", 0.3736, 0.6236, 0.2193], ["Ge", 0.8736, 0.1236, 0.2193], ["Ge", 0.8736, 0.6236, 0.2193], ["Si", 0.1264, 0.3764, 0.2192], ["Si", 0.1264, 0.8764, 0.2192], ["Si", 0.6264, 0.3764, 0.2192], ["Si", 0.6264, 0.8764, 0.2192], ["Si", 0.2486, 0.9986, 0.1762], ["Si", 0.2486, 0.4986, 0.1762], ["Si", 0.7486, 0.9986, 0.1762], ["Si", 0.7486, 0.4986, 0.1762], ["Ge", 0.0014, 0.2514, 0.1762], ["Ge", 0.0014, 0.7514, 0.1762], ["Ge", 0.5014, 0.2514, 0.1762], ["Ge", 0.5014, 0.7514, 0.1762], ["Ge", 0.1264, 0.1236, 0.1321], ["Ge", 0.3736, 0.3764, 0.1321], ["Ge", 0.1264, 0.6236, 0.1321], ["Ge", 0.3736, 0.8764, 0.1321], ["Ge", 0.6264, 0.1236, 0.1321], ["Ge", 0.8736, 0.3764, 0.1321], ["Ge", 0.6264, 0.6236, 0.1321], ["Ge", 0.8736, 0.8764, 0.1321], ["Ge", 0.0035, 0.9993, 0.0863], ["Ge", 0.2508, 0.248, 0.0866], ["Ge", 0.0054, 0.4926, 0.0847], ["Ge", 0.2504, 0.7523, 0.0867], ["Ge", 0.5009, 0.9955, 0.0846], ["Ge", 0.755, 0.2479, 0.0868], ["Ge", 0.5, 0.4986, 0.0896], ["Ge", 0.7508, 0.7478, 0.0856], ["Ge", 0.3696, 0.1195, 0.0411], ["Ge", 0.3734, 0.6186, 0.044], ["Ge", 0.8801, 0.1242, 0.0394], ["Ge", 0.8758, 0.6165, 0.0413], ["Si", 0.1308, 0.3657, 0.0385], ["Si", 0.1354, 0.8816, 0.0423], ["Si", 0.6265, 0.3765, 0.0485], ["Si", 0.6285, 0.8722, 0.0388], ["Si", 0.2454, 0.0026, 0.9939], ["Si", 0.2785, 0.4754, 0.0005], ["Si", 0.778, 0.9773, 0.9994], ["Si", 0.7347, 0.4959, 0.0032], ["Ge", 0.0397, 0.2063, 0.9921], ["Ge", 0.9897, 0.7706, 0.0033], ["Ge", 0.4917, 0.2679, 0.0048], ["Ge", 0.5279, 0.7068, 0.9982], ["Ga", 0.1938, 0.7613, 0.6868], ["Ga", 0.4726, 0.432, 0.7678], ["Ga", 0.4117, 0.0276, 0.7646], ["Ga", 0.8169, 0.3868, 0.5202], ["Ga", 0.5551, 0.4515, 0.8634], ["O", 0.3193, 0.3289, 0.554], ["O", 0.9473, 0.4299, 0.6575], ["O", 0.8704, 0.8714, 0.9889], ["N", 0.5156, 0.2247, 0.951], ["Ga", 0.4106, 0.9839, 0.6797], ["O", 0.7636, 0.5498, 0.5203], ["O", 0.5445, 0.1775, 0.8694], ["O", 0.6951, 0.2672, 0.6631], ["Ti", 0.3289, 0.2581, 0.6873], ["Ga", 0.9319, 0.6653, 0.9173], ["O", 0.0646, 0.5323, 0.7983], ["O", 0.4757, 0.201, 0.5233], ["O", 0.6026, 0.9273, 0.5584], ["Ga", 0.8196, 0.3894, 0.9148], ["Ga", 0.4151, 0.0666, 0.854], ["O", 0.3084, 0.1529, 0.8879], ["O", 0.1636, 0.1886, 0.6816], ["Ga", 0.9189, 0.6773, 0.6692], ["O", 0.5415, 0.4349, 0.6186], ["N", 0.7728, 0.743, 0.9011], ["Ga", 0.6379, 0.6952, 0.6358], ["O", 0.8099, 0.0342, 0.6491], ["Ga", 0.2906, 0.6946, 0.5378], ["O", 0.75, 0.9905, 0.7419], ["Ga", 0.9492, 0.3642, 0.599], ["N", 0.9025, 0.6089, 0.7235], ["Ti", 0.759, 0.9557, 0.8002], ["Ga", 0.3856, 0.2844, 0.9187], ["O", 0.4059, 0.8714, 0.4623], ["Ti", 0.3043, 0.7867, 0.8376], ["O", 0.5196, 0.5971, 0.7602], ["O", 0.5169, 0.6389, 0.6716], ["O", 0.688, 0.777, 0.4967], ["O", 0.7901, 0.6256, 0.6388], ["O", 0.6307, 0.1587, 0.5873], ["Ga", 0.2894, 0.4773, 0.8493], ["Ga", 0.5852, 0.0044, 0.6111], ["Ga", 0.4403, 0.3605, 0.5155], ["Ga", 0.6367, 0.6431, 0.9122], ["O", 0.1396, 0.4229, 0.8654], ["O", 0.5233, 0.0619, 0.8043], ["Ga", 0.2609, 0.4286, 0.5917], ["O", 0.8974, 0.8918, 0.4782], ["Ga", 0.9248, 0.9341, 0.6232], ["O", 0.0493, 0.5573, 0.4769], ["O", 0.4153, 0.7646, 0.7974], ["Ga", 0.8031, 0.2089, 0.7557], ["O", 0.2367, 0.1892, 0.4879], ["Ti", 0.5615, 0.2081, 0.697], ["O", 0.0693, 0.0255, 0.7674], ["Ga", 0.0669, 0.1545, 0.7285], ["N", 0.0902, 0.6547, 0.6547], ["Ti", 0.6078, 0.6184, 0.5238], ["O", 0.0089, 0.262, 0.9392], ["Ga", 0.63, 0.138, 0.5257], ["N", 0.4825, 0.7105, 0.9395], ["Ti", 0.4714, 0.8961, 0.5209], ["Ga", 0.0599, 0.5217, 0.5309], ["O", 0.1215, 0.3581, 0.6152], ["O", 0.4183, 0.9765, 0.6215], ["O", 0.45, 0.7307, 0.5339], ["O", 0.8145, 0.9827, 0.8639], ["Ga", 0.044, 0.8641, 0.7806], ["O", 0.3719, 0.904, 0.8723], ["N", 0.1075, 0.4547, 0.7222], ["O", 0.3164, 0.6746, 0.7118], ["O", 0.5874, 0.0471, 0.6741], ["N", 0.737, 0.6242, 0.8031], ["O", 0.2976, 0.0566, 0.808], ["O", 0.7035, 0.2752, 0.4979], ["Ga", 0.6482, 0.3206, 0.6065], ["Ga", 0.7966, 0.7055, 0.7549], ["O", 0.2152, 0.7354, 0.4904], ["Ga", 0.1523, 0.1631, 0.9147], ["Ti", 0.8412, 0.1888, 0.6594], ["O", 0.5268, 0.4874, 0.5316], ["O", 0.2589, 0.8961, 0.6638], ["Ga", 0.6316, 0.1453, 0.9207], ["N", 0.7861, 0.393, 0.5828], ["Ga", 0.1431, 0.1088, 0.8131], ["O", 0.3939, 0.3932, 0.9904], ["O", 0.2104, 0.8019, 0.5807], ["O", 0.2966, 0.4579, 0.6494], ["N", 0.1391, 0.0865, 0.969], ["O", 0.2873, 0.6441, 0.8692], ["N", 0.594, 0.3792, 0.8103], ["Ga", 0.5742, 0.6942, 0.8098], ["O", 0.7874, 0.3971, 0.9725], ["N", 0.3934, 0.1224, 0.7166], ["Ti", 0.7256, 0.9136, 0.6907], ["N", 0.4597, 0.3654, 0.7121], ["O", 0.1646, 0.8357, 0.8184], ["O", 0.9847, 0.3787, 0.5408], ["O", 0.6485, 0.6007, 0.9801], ["O", 0.104, 0.7666, 0.7373], ["Ga", 0.9148, 0.4376, 0.7141], ["O", 0.2259, 0.3067, 0.9361], ["N", 0.2033, 0.5663, 0.5626], ["N", 0.3893, 0.3944, 0.4612], ["O", 0.3467, 0.9773, 0.5447], ["Ga", 0.1061, 0.6736, 0.5964], ["N", 0.8814, 0.8291, 0.7914], ["O", 0.6378, 0.8582, 0.6419], ["O", 0.8157, 0.3798, 0.7548], ["O", 0.3363, 0.9278, 0.9645], ["O", 0.9521, 0.2019, 0.6167], ["Ga", 0.3164, 0.158, 0.5379], ["O", 0.4441, 0.8888, 0.7278], ["Ti", 0.7845, 0.9059, 0.5269], ["O", 0.8691, 0.8741, 0.5741], ["O", 0.5768, 0.9623, 0.9101], ["O", 0.0788, 0.9915, 0.6225], ["Ga", 0.0569, 0.611, 0.7471], ["O", 0.6356, 0.2078, 0.7452], ["O", 0.2297, 0.1178, 0.588], ["Ga", 0.122, 0.4751, 0.663], ["Ga", 0.1119, 0.1639, 0.6251], ["Ga", 0.7532, 0.4547, 0.8035], ["Ga", 0.1022, 0.4131, 0.9261], ["Ti", 0.2551, 0.9504, 0.6028], ["Ga", 0.7979, 0.5691, 0.5816], ["Ga", 0.8275, 0.7289, 0.84], ["O", 0.6515, 0.8469, 0.8151], ["Ti", 0.1601, 0.4079, 0.7767], ["O", 0.7475, 0.0295, 0.9521], ["N", 0.4065, 0.4371, 0.891], ["Ga", 0.736, 0.9085, 0.9079], ["O", 0.5598, 0.0087, 0.4888], ["N", 0.9572, 0.4957, 0.916], ["O", 0.8641, 0.406, 0.8428], ["O", 0.9658, 0.6113, 0.5721], ["O", 0.1262, 0.2422, 0.7758], ["O", 0.0513, 0.133, 0.8617], ["Ga", 0.4428, 0.8761, 0.9251], ["O", 0.8861, 0.8409, 0.6713], ["N", 0.3154, 0.4373, 0.7924], ["O", 0.6505, 0.6611, 0.5791], ["O", 0.6163, 0.1547, 0.4311], ["O", 0.0355, 0.7364, 0.9522], ["Ti", 0.461, 0.7162, 0.725], ["O", 0.584, 0.608, 0.4594], ["O", 0.7777, 0.2274, 0.9003], ["O", 0.2391, 0.5394, 0.9554], ["O", 0.542, 0.6246, 0.8609], ["Ga", 0.6172, 0.2036, 0.8163], ["Ga", 0.4632, 0.4769, 0.6652], ["Ga", 0.993, 0.5055, 0.8536], ["N", 0.9142, 0.197, 0.7115], ["N", 0.7823, 0.1462, 0.8094], ["Ga", 0.367, 0.5899, 0.9194], ["O", 0.7774, 0.059, 0.5236], ["O", 0.6792, 0.4808, 0.9009], ["O", 0.8713, 0.3749, 0.4619], ["Ga", 0.8711, 0.1434, 0.8611], ["O", 0.4198, 0.2288, 0.6465], ["O", 0.9726, 0.6723, 0.8594], ["O", 0.6858, 0.7722, 0.7177]]}, "definitions": "The barrier for holes is the channel's valence edge less the insulator's, and that for electrons is the insulator's conduction edge less the channel's. By our own rule, the glass's valence edge passes over one filled level for every 20 anions, which in oxides usually puts it 0.2 to 0.7 eV under the highest, and with nitrogen can put it further. Its conduction edge passes over up to as many empty levels that are spread over fewer than ten atoms.", "run_times": ["r²SCAN and HSE06 on the channel's crystal in our DFT code (8 atoms): 227 s on 16 vCPUs (AMD EPYC).", "melt, quench and vibrations of the glass with PET-MAD, 6 runs (123 atoms): 2,205 to 3,035 s each on 4 vCPUs (AMD EPYC).", "r²SCAN relaxation of the glass in our DFT code, 6 runs (123 atoms): 176 to 887 s each on 16 vCPUs (AMD EPYC, Intel Xeon).", "levels of the glass in our DFT code, once with HSE06 and twice with dielectric-dependent PBE0, 6 runs (123 atoms): 501 to 968 s each on 16 vCPUs (AMD EPYC, Intel Xeon).", "melt and quench of the insulator on the channel with PET-MAD, 10 runs (250 atoms): 577 to 1,654 s each on 16 vCPUs (AMD EPYC, Intel Xeon).", "r²SCAN relaxation of the stack in our DFT code, 10 runs (250 atoms): 303 to 751 s each on 16 vCPUs (AMD EPYC, Intel Xeon)."]}